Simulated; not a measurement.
{"material": "amorphous Si₅₆W₄₄", "nominal_atomic_percent": {"Si": 56.0, "W": 44.0}, "how_its_cells_were_made": "The learned potential PET-MAD-S 1.6 cooled 6 melts of about 100 atoms (starting temperature 2300 to 2600 K) at 25 to 28 K/ps, with its pressure corrected to DFT's, to 45% of their starting temperature, and then to 300 K in a few ps. VASP, in r²SCAN at one k-point, without spin, then relaxed each glass's atoms and volume at 0 K. So fast a quench leaves more disorder than a real glass has, and the composition may really crystallise or unmix.", "cells": 6, "density": {"method": "The volume that VASP's r²SCAN gave after the learned potential's quench.", "known_error": "Against 31 measured amorphous metals it was 3% high on average, and its root-mean-square error in a change was 9%.", "g_per_cm3": 10.8}, "resistivity": {"method": "Calculated by the Kubo–Greenwood formula, in r²SCAN without spin, by our plane-wave PAW DFT code, at 500 eV on a shifted 3×3×3 mesh. The formula's delta function is broadened to a half-width of 0.1 eV at 1/e of its height. The cells' conductivities are averaged over the axes and then over the cells. The structure is VASP's relaxed one, with no thermal motion, so the temperature enters only by the Fermi function. Spin–orbit coupling, localisation beyond the cell, and a real sample's impurities, voids and surfaces are left out.", "known_error": "Our check covered only alloys that are at least half metal, which this isn't. One paper's six films of Ta, W or Mo, with over half Si and N, came out at 0.4 to 1.1 of their measured values.", "numerical_tests": "In tests on other cells, a 4×4×4 mesh moved seven resistivities by −2 to +7%. In PBEsol, 200 atoms moved three glasses' by about 1%, and raised a better conductor's by 19%. Our own sum on VASP's matrix elements agreed within 3% in three cells, in r²SCAN and PBEsol.", "cautions": ["Some of these results are doubtful; see the notes after them."], "at_300_k_microohm_cm": 265.0, "its_standard_error_over_the_cells": 10.0, "by_cell_microohm_cm": {"1": 308.0, "2": 233.0, "3": 264.0, "4": 301.0, "5": 228.0, "6": 277.0}, "at_other_broadenings_microohm_cm": {"0.05 eV": 277.0, "0.2 eV": 247.0, "0.4 eV": 223.0}, "notes_on_the_results": {"cautions": ["In cells 1, 2, 4, 5 and 6, the program found no broadening at which the conductivity is level at 300 K."]}}, "thermal_conductivity": {"method": "The electrons' part is from the same Kubo–Greenwood sums, in r²SCAN without spin, by our plane-wave PAW DFT code. The vibrations' part is by the harmonic theory of Allen and Feldman, in r²SCAN without spin, by our plane-wave PAW DFT code. That relaxed the atoms of cells 1 and 2 again, and found the force constants by perturbation theory, at 500 eV and Γ with the levels smeared by 0.2 eV. They were interpolated to 4×4×4 wavevectors, and the theory's delta function was given a standard deviation of 0.66 to 0.69 meV. The structure is frozen at every temperature. Anharmonicity and the long free paths of sound waves are left out.", "known_error": "It failed our check on 17 totals from laboratories, with a root-mean-square error of the logarithm of 44%, against 42% for a guess from one resistivity for all. Without one paper's three Fe–Sn films, whose values are indirect, those are 27 and 39%. No alloy so poor in metal was among them. The electrons' part has the resistivity's error. In five non-magnetic glasses the vibrations' part was 0.4 to 0.8 of what the measured total leaves after the Wiedemann–Franz law. Only room temperature was compared.", "total_at_300_k_w_per_m_k": 3.28, "electrons_part_at_300_k_w_per_m_k": 2.82, "their_lorenz_number_v2_per_k2": 2.49e-08, "vibrations_part_at_300_k_w_per_m_k": 0.46, "total_by_temperature_w_per_m_k": {"100 K": 1.28, "150 K": 1.81, "200 K": 2.3, "250 K": 2.79, "300 K": 3.28, "400 K": 4.26, "500 K": 5.28, "600 K": 6.33}}, "thermopower": {"method": "The same Kubo–Greenwood sums, in r²SCAN without spin, by our plane-wave PAW DFT code.", "known_error": "It isn't converged in the mesh or the broadening, and halving or doubling that flipped its sign in about a third of 270 alloys. In three papers' nine glasses, eight of them based on Ca or Ga, its sign was right, and its root-mean-square error was 4 µV/K, against 6 for guessing zero. It didn't follow their changes with composition.", "at_300_k_microvolt_per_k": -0.3, "its_standard_error_over_the_cells": 2.0, "at_other_broadenings_microvolt_per_k": {"0.05 eV": 1.4, "0.2 eV": -0.4}}, "density_of_states": {"method": "Our sums over the same levels, in r²SCAN without spin, by our plane-wave PAW DFT code, each broadened by exp(−x²/s²) with s = 0.15 eV, and counting both spins.", "known_error": "It wasn't checked against measurements. A measured Sommerfeld coefficient is larger than the bare one, by the electrons' coupling to vibrations and spins.", "at_the_fermi_level_per_ev_and_atom": 0.4, "bare_sommerfeld_coefficient_mj_per_k2_and_mole_of_atoms": 0.95, "by_depth_below_the_fermi_level_per_ev_and_atom": {"0.5 eV": 0.47, "1 eV": 0.53, "1.5 eV": 0.58, "2 eV": 0.65, "2.5 eV": 0.7, "3 eV": 0.73, "3.5 eV": 0.69, "4 eV": 0.62, "4.5 eV": 0.56, "5 eV": 0.49, "5.5 eV": 0.42, "6 eV": 0.38, "6.5 eV": 0.31, "7 eV": 0.22, "7.5 eV": 0.19, "8 eV": 0.23}}, "thermodynamics": {"method": "Our harmonic sums over the modes of cells 1 and 2, in r²SCAN without spin, by our plane-wave PAW DFT code, at constant volume and with no part for electrons or spins.", "known_error": "They weren't checked against measurements. They leave out anharmonicity, expansion, the glass transition and the configurational entropy.", "heat_capacity_j_per_g_k": {"100 K": 0.126, "150 K": 0.172, "200 K": 0.2, "250 K": 0.217, "300 K": 0.228, "400 K": 0.24, "500 K": 0.246, "600 K": 0.25}, "vibrational_entropy_at_300_k_j_per_k_and_mole_of_atoms": 28.0, "zero_point_energy_mev_per_atom": 43.5}, "run_times": ["r²SCAN ground state and Kubo–Greenwood sums in our DFT code, 6 runs (100 atoms): 86 to 152 s each on 16 vCPUs (AMD EPYC).", "r²SCAN relaxation, perturbation theory and Allen–Feldman sums in our DFT code, 2 runs (100 atoms): 401 to 487 s each on 16 vCPUs (AMD EPYC)."]}